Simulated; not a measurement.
{"formula": "Pb2ZnF6", "space_group": "P4_2/ncm", "property": "electronic permittivity and Born charges", "method": {"name": "HSE06 perturbation theory, with the ions held, on the structure from r²SCAN", "program": "dft", "known_error": "In our tests of HSE06 on 19 crystals without moments, the electronic permittivity was typically 2% from the measured one, and at worst 35% too low."}, "notes": ["The indices and the reflectance, at normal incidence, hold well below the gap and above the vibrations, and the polarisability is by Clausius and Mossotti's relation. A single permittivity is a mean over directions, and the single index and the reflectance follow from the mean electronic permittivity. The principal indices are listed lowest first, and the birefringence is their spread.", "Tensors have x along a and y in the plane of a and b, and a Born tensor is that of the atom at its site's listed position, with a row for each direction of the field. An element's sites are numbered in the structure's order.", "The values leave out spin–orbit coupling.", "The remaining notes are on the crystal's structure and ground state.", "Without spin–orbit coupling, the gap in r²SCAN of a halide of Tl or Pb is typically about 10% too narrow.", "With spin–orbit coupling a gap in r²SCAN is usually too narrow, so it needn't be nearer the real one than the gap without."], "caution": "Some of these results are doubtful; see the notes after them.", "structure": {"origin_choice": 2, "cell": {"a": 5.645, "c": 15.942}, "sites": [["Pb", "8i", 0.0101, 0.0101, 0.1556], ["Zn", "4c", 0, 0, 0.5], ["F", "4a", 0.75, 0.25, 0], ["F", "4b", 0.75, 0.25, 0.75], ["F", "4e", 0.25, 0.25, 0.2579], ["F", "4e", 0.25, 0.25, 0.4662], ["F", "8i", 0.0542, 0.0542, 0.6219]], "relaxed_in": "r²SCAN", "starting_structure": "a calculated one from the Materials Project"}, "values": {"electronic_permittivity": 3.04, "refractive_index": 1.74, "principal_refractive_indices": [1.716, 1.756, 1.756], "birefringence": 0.04, "reflectance_below_the_gap": 0.073, "electronic_polarisability_Å3_per_formula_unit": 12.3, "electronic_permittivity_tensor": [[3.08, 0, 0], [0, 3.08, 0], [0, 0, 2.94]], "born_charges_e": [{"site": "Pb", "mean": 3.19, "tensor": [[3.37, 0.24, -0.09], [0.24, 3.37, -0.09], [-0.09, -0.09, 2.85]]}, {"site": "Zn", "mean": 2.43, "tensor": [[2.34, 0.01, 0.11], [0.01, 2.34, 0.11], [-0.07, -0.07, 2.6]]}, {"site": "F1", "mean": -1.35, "tensor": [[-1.36, -0.3, 0], [-0.3, -1.36, 0], [0, 0, -1.34]]}, {"site": "F2", "mean": -1.57, "tensor": [[-1.58, -0.04, 0], [0.04, -1.58, 0], [0, 0, -1.55]]}, {"site": "F3", "mean": -1.58, "tensor": [[-1.59, 0.18, 0], [0.18, -1.59, 0], [0, 0, -1.56]]}, {"site": "F4", "mean": -1.39, "tensor": [[-1.39, -0.14, 0], [-0.14, -1.39, 0], [0, 0, -1.38]]}, {"site": "F5", "mean": -1.46, "tensor": [[-1.57, 0.15, -0.2], [0.15, -1.57, -0.2], [-0.21, -0.21, -1.23]]}]}, "ground_state": {"method": "r²SCAN", "program": "dft", "energy_above_hull_meV_per_atom": 0, "magnetic_order": "none"}, "notes_on_the_results": {"notes": ["The structure's stability wasn't tested in HSE06. In r²SCAN a vibration at Γ is imaginary, at 62i cm⁻¹.", "The remaining notes are on the crystal's structure and ground state.", "The ground state's band edges weren't searched for again with spin–orbit coupling, so its gap with that may be too wide."]}, "run_times": {"this_property": ["HSE06 single point (36 atoms, 9 k-points): 37 s on 16 vCPUs (Intel Xeon).", "HSE06 DFPT permittivity and Born charges with their ground state (36 atoms, 9 k-points, further k-points of its own for the field's response): 2.0 min on 32 vCPUs (Intel Xeon).", "Together these used 75 vCPU-minutes."]}}